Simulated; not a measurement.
{"formula": "Y4N2S3", "space_group": "Pnnm", "property": "point defect", "of": {"defect": "Er on Y's site", "site": ["Y", "4g", 0.213, 0.4366, 0]}, "method": {"name": "HSE06 supercell at one k-point, with the atoms held where r²SCAN left them after a search in PBEsol, and corrected for its size, with the 4f electrons of Er held in the core, as many as Er³⁺ has", "program": "VASP 6.6.1, with our DFT code for the band gap and the permittivities, and pydefect 0.10.1 for the correction", "known_error": "This sort of defect wasn't checked systematically, but donors' levels deeper than 0.1 eV were 0.3 eV from measured ones on average, and anion vacancies' 0.5 eV; any level at which the 4f shell of Er gains or loses an electron is missing, and so is any charge that needs one."}, "notes": ["VASP then ran HSE06 on six of the defect's structures and on the perfect cell, with the atoms held. Those are the states that were stable in r²SCAN or might become so, and the hybrid hasn't tested any other charge. The valence-band top is the perfect cell's highest level, moved by r²SCAN's step from its k-point to the true top, and the gap of 2.1 eV is HSE06's by our DFT code.", "An electron that might trap itself beside it wasn't sought.", "The remaining notes are on the crystal's structure and ground state.", "The gap in r²SCAN is typically 20 to 30% too narrow, by our tests."], "caution": "Some of these results are doubtful; see the notes after them.", "values": {"stable_charges": null, "transition_levels": null}, "structure": {"cell": {"a": 6.567, "b": 14.654, "c": 3.807}, "sites": [["Y", "4g", 0.213, 0.4366, 0], ["Y", "4g", 0.2849, 0.1552, 0], ["N", "4g", 0.1231, 0.5835, 0], ["S", "2a", 0, 0, 0], ["S", "4g", 0.2974, 0.7972, 0]], "relaxed_in": "r²SCAN", "starting_structure": "a calculated one from the Materials Project"}, "ground_state": {"method": "r²SCAN", "program": "our DFT code", "energy_above_hull_meV_per_atom": 42, "magnetic_order": "none"}, "notes_on_the_results": {"notes": ["Charges from +4 to −2 were calculated, in a supercell of 72 atoms whose images lie 10.1 Å apart. There, at one mean-value k-point, away from Γ, VASP relaxed 24 defect structures with PBEsol, and then, with r²SCAN, the best at each charge that the defect held. A relaxation stops, often at its first step in the second functional, once it is predicted to gain under 4 meV more in the first or 8 meV in the second, and that gain is counted. One that runs out of steps may have up to 50 meV left. The size correction (after Kumagai and Oba) uses a static permittivity of 14.9 to 16.5 by axis. Of two sites it is on the one that is lowest at a charge of 0, by 0.07 eV in PBEsol. Its other charges were started only there, and on another site its levels may differ.", "Its levels in HSE06 aren't settled, since not every run finished soundly.", "Counting from the valence-band top, the study from r²SCAN's energies, in the same gap, has (+3/0) at 0.49 eV. Not all of that study's levels are settled.", "These further numbers aren't settled. By HSE06's own states, at +1 and 0, (+1/0) lies 0.18 eV above the valence-band top.", "The remaining notes are on the crystal's structure and ground state.", "The crystal lies 42 meV per atom above another structure of this formula, one from the Materials Project in space group C2/m."]}, "run_times": {"this_property": ["Our DFT code, r²SCAN single point (18 atoms, 24 k-points): 20 s on 4 vCPUs (Intel Xeon).", "Our DFT code, HSE06 single point with band energies (18 atoms, 40 k-points, bands at 3 k-points): 3.3 min on 16 vCPUs (Intel Xeon).", "Our DFT code, r²SCAN single point with band energies (18 atoms, 64 k-points, bands at 4 k-points): 29 s on 4 vCPUs (Intel Xeon).", "Our DFT code, r²SCAN DFPT Γ-point phonons, permittivity and Born charges with their ground state (18 atoms, 40 k-points, further k-points of its own for the field's response): 53 s on 16 vCPUs (Intel Xeon).", "pydefect, finite-size charge corrections, 31 runs: 2 to 8 s each on 4 vCPUs, summing to 93 s.", "Its runs, timed or not, include those on the perfect crystal, and the semilocal search for the defect's structures."]}}